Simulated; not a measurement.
{"material": "amorphous Al₀.₅B₀.₅O₀.₉₁N₀.₃₉ on GaN", "family": "amorphous insulators on GaN and silicon carbide", "design": {"channel": "GaN", "host": "Al", "guest": "B", "share": 0.5, "nitrogen": 0.3}, "what": "one periodic stack of amorphous Al₀.₅B₀.₅O₀.₉₁N₀.₃₉ and GaN(0001), with two interfaces", "formula": "Al31Ga120B31H18N146O63", "method": "Quenched from the melt with the learned potential PET-MAD, and partly relaxed in r²SCAN with the channel's inner planes held. The barriers use this stack's line-up, HSE06 edges for the channel, and dielectric-dependent PBE0 edges for the vibrating glass. The channel is two mirrored halves, whose backs are capped with hydrogen and face each other across a gap.", "check_against_measurements": {"summary": "Barriers for holes were compared with 18 photoemission values from three groups, mostly of simple oxides on GaN. A change of insulator within one group's values was 0.63 eV off, against 1.03 eV for predicting no change, but among the metal oxides alone it was hardly better than predicting no change. Barriers for electrons failed the same check (1.6 eV off, no better than no change), and oxynitrides, the interface's own dipole and the other properties are unchecked.", "properties": {"barrier for holes": {"bar": "missed, with an error in a change of 0.63 eV, where 0.5 was allowed and predicting no change gives 1.03", "least_change_taken_as_resolved": "0.65 eV"}}, "failed": {"barrier for electrons": "an error in a change of 1.63 eV, against a bar of 0.50 and 1.60 for predicting no change"}}, "known_limit": "Against 12 measured cases on GaN and SiC, ten of this method's conduction edges were within about 0.8 eV, as often high as low. MgO's was about 3 eV too low, and that of an oxide of Al and Ti 1.5 eV too high. So a change in the barrier for electrons between insulators was no better than predicting none.", "caveats": ["By our own rule, a cell is partly crystallised if its cations' strongest Bragg peak is over half a perfect crystal's. Glassy ones have 0.15 to 0.4 of it, and some lie between.", "The hybrid's gaps of these glasses can miss those of real films by about 2 eV either way. Silica's is 9.9 eV against a measured 8.9 (Afanas'ev and Stesmans, 2000), and MgO's barriers on GaN are 2.3 eV for holes and 0.1 for electrons, against a measured 1.2 and 2.8 (Supardan and colleagues, 2019)."], "against_photoemission": "This very pair wasn't compared. In the check's Al₂O₃ on GaN, the insulator's conduction edge over the channel's valence edge is 0.13 eV above the median of 3 series of measurements (whose values span 0.8 eV), and the barrier for holes is within 0.1 eV of the median of 2 series of measurements (whose values span 0.8 eV). In the check's Al₀.₆₄Ti₀.₃₆O₁.₆₈ on GaN, the insulator's conduction edge over the channel's valence edge is 1.55 eV above one group's measured value, and the barrier for holes is 0.66 eV above one group's measured value. Nitrogen moves the valence edge, and this design may miss by another amount.", "quench_ps": 13.8, "partly_crystallised": false, "strongest_bragg_peak_of_the_cations": 0.225, "barriers_ev": {"electrons": 2.452, "holes": 1.191}, "r2scan_gap_at_one_k_point_ev": 1.566, "largest_force_left_ev_angstrom": 0.067, "structure_from_learned_potential": {"lattice_angstrom": [[9.567, 5.524, 0.0], [-9.567, 5.524, 0.0], [0.0, 0.0, 46.424]], "sites_fractional": [["Ga", 0.9979, 0.5054, 0.6045], ["Ga", 0.1644, 0.8326, 0.6019], ["Ga", 0.0013, 0.0008, 0.6034], ["Ga", 0.1689, 0.3419, 0.6051], ["Ga", 0.3342, 0.6635, 0.6041], ["Ga", 0.3307, 0.1625, 0.6019], ["Ga", 0.4983, 0.4985, 0.6027], ["Ga", 0.6776, 0.8385, 0.606], ["Ga", 0.4976, 0.9931, 0.6039], ["Ga", 0.6653, 0.3339, 0.6039], ["Ga", 0.8339, 0.6673, 0.6066], ["Ga", 0.8361, 0.1686, 0.6033], ["N", 0.1671, 0.6665, 0.5903], ["N", 0.3366, 0.9988, 0.59], ["N", 0.1665, 0.1707, 0.5905], ["N", 0.3364, 0.5024, 0.5889], ["N", 0.5049, 0.8324, 0.5919], ["N", 0.4988, 0.3304, 0.5898], ["N", 0.6673, 0.6678, 0.5915], ["N", 0.8363, 0.0049, 0.5895], ["N", 0.663, 0.1631, 0.592], ["N", 0.8309, 0.4994, 0.5898], ["N", 0.9973, 0.8321, 0.59], ["N", 0.0005, 0.3384, 0.5911], ["Ga", 0.1664, 0.6659, 0.5483], ["Ga", 0.3341, 1.0, 0.5478], ["Ga", 0.1659, 0.1676, 0.5485], ["Ga", 0.3337, 0.5001, 0.5478], ["Ga", 0.5011, 0.8327, 0.549], ["Ga", 0.5004, 0.3334, 0.548], ["Ga", 0.6675, 0.6672, 0.5491], ["Ga", 0.8335, 0.0004, 0.5481], ["Ga", 0.6662, 0.1664, 0.5487], ["Ga", 0.8334, 0.5005, 0.5485], ["Ga", 0.9985, 0.8326, 0.5483], ["Ga", 0.0007, 0.3346, 0.5487], ["N", 0.0, 0.5, 0.5346], ["N", 0.1667, 0.8333, 0.5346], ["N", 0.0, 0.0, 0.5346], ["N", 0.1667, 0.3333, 0.5346], ["N", 0.3333, 0.6667, 0.5346], ["N", 0.3333, 0.1667, 0.5346], ["N", 0.5, 0.5, 0.5346], ["N", 0.6667, 0.8333, 0.5346], ["N", 0.5, 0.0, 0.5346], ["N", 0.6667, 0.3333, 0.5346], ["N", 0.8333, 0.6667, 0.5346], ["N", 0.8333, 0.1667, 0.5346], ["Ga", 0.0, 0.5, 0.4925], ["Ga", 0.1667, 0.8333, 0.4925], ["Ga", 0.0, 0.0, 0.4925], ["Ga", 0.1667, 0.3333, 0.4925], ["Ga", 0.3333, 0.6667, 0.4925], ["Ga", 0.3333, 0.1667, 0.4925], ["Ga", 0.5, 0.5, 0.4925], ["Ga", 0.6667, 0.8333, 0.4925], ["Ga", 0.5, 0.0, 0.4925], ["Ga", 0.6667, 0.3333, 0.4925], ["Ga", 0.8333, 0.6667, 0.4925], ["Ga", 0.8333, 0.1667, 0.4925], ["N", 0.1667, 0.6667, 0.4787], ["N", 0.3333, 1.0, 0.4787], ["N", 0.1667, 0.1667, 0.4787], ["N", 0.3333, 0.5, 0.4787], ["N", 0.5, 0.8333, 0.4787], ["N", 0.5, 0.3333, 0.4787], ["N", 0.6667, 0.6667, 0.4787], ["N", 0.8333, 1.0, 0.4787], ["N", 0.6667, 0.1667, 0.4787], ["N", 0.8333, 0.5, 0.4787], ["N", 0.0, 0.8333, 0.4787], ["N", 1.0, 0.3333, 0.4787], ["Ga", 0.1667, 0.6667, 0.4365], ["Ga", 0.3333, 1.0, 0.4365], ["Ga", 0.1667, 0.1667, 0.4365], ["Ga", 0.3333, 0.5, 0.4365], ["Ga", 0.5, 0.8333, 0.4365], ["Ga", 0.5, 0.3333, 0.4365], ["Ga", 0.6667, 0.6667, 0.4365], ["Ga", 0.8333, 1.0, 0.4365], ["Ga", 0.6667, 0.1667, 0.4365], ["Ga", 0.8333, 0.5, 0.4365], ["Ga", 0.0, 0.8333, 0.4365], ["Ga", 1.0, 0.3333, 0.4365], ["N", 0.0, 0.5, 0.4228], ["N", 0.1667, 0.8333, 0.4228], ["N", 0.0, 0.0, 0.4228], ["N", 0.1667, 0.3333, 0.4228], ["N", 0.3333, 0.6667, 0.4228], ["N", 0.3333, 0.1667, 0.4228], ["N", 0.5, 0.5, 0.4228], ["N", 0.6667, 0.8333, 0.4228], ["N", 0.5, 0.0, 0.4228], ["N", 0.6667, 0.3333, 0.4228], ["N", 0.8333, 0.6667, 0.4228], ["N", 0.8333, 0.1667, 0.4228], ["Ga", 0.0, 0.5, 0.3806], ["Ga", 0.1667, 0.8333, 0.3806], ["Ga", 0.0, 0.0, 0.3806], ["Ga", 0.1667, 0.3333, 0.3806], ["Ga", 0.3333, 0.6667, 0.3806], ["Ga", 0.3333, 0.1667, 0.3806], ["Ga", 0.5, 0.5, 0.3806], ["Ga", 0.6667, 0.8333, 0.3806], ["Ga", 0.5, 0.0, 0.3806], ["Ga", 0.6667, 0.3333, 0.3806], ["Ga", 0.8333, 0.6667, 0.3806], ["Ga", 0.8333, 0.1667, 0.3806], ["N", 0.1667, 0.6667, 0.3668], ["N", 0.3333, 1.0, 0.3668], ["N", 0.1667, 0.1667, 0.3668], ["N", 0.3333, 0.5, 0.3668], ["N", 0.5, 0.8333, 0.3668], ["N", 0.5, 0.3333, 0.3668], ["N", 0.6667, 0.6667, 0.3668], ["N", 0.8333, 1.0, 0.3668], ["N", 0.6667, 0.1667, 0.3668], ["N", 0.8333, 0.5, 0.3668], ["N", 0.0, 0.8333, 0.3668], ["N", 1.0, 0.3333, 0.3668], ["H", 0.3333, 1.0, 0.3448], ["H", 0.1667, 0.1667, 0.3448], ["H", 0.3333, 0.5, 0.3448], ["H", 0.5, 0.8333, 0.3448], ["H", 0.6667, 0.6667, 0.3448], ["H", 0.6667, 0.1667, 0.3448], ["H", 0.8333, 0.5, 0.3448], ["H", 0.0, 0.8333, 0.3448], ["H", 1.0, 0.3333, 0.3448], ["Ga", 0.0032, 0.4994, 0.9987], ["Ga", 0.1733, 0.8402, 0.9969], ["Ga", 0.0127, 0.0016, 0.0013], ["Ga", 0.1671, 0.3244, 0.0017], ["Ga", 0.3314, 0.6607, 0.9998], ["Ga", 0.3413, 0.1687, 0.0039], ["Ga", 0.5115, 0.5051, 0.0017], ["Ga", 0.6766, 0.8445, 0.9965], ["Ga", 0.5032, 0.0014, 0.0008], ["Ga", 0.6738, 0.3351, 0.0029], ["Ga", 0.8395, 0.6749, 0.9978], ["Ga", 0.8363, 0.1676, 0.0036], ["N", 0.1672, 0.6674, 0.0119], ["N", 0.3388, 0.0001, 0.015], ["N", 0.1749, 0.1684, 0.0164], ["N", 0.3364, 0.4957, 0.0129], ["N", 0.5008, 0.8292, 0.0124], ["N", 0.509, 0.3383, 0.0155], ["N", 0.6718, 0.677, 0.0132], ["N", 0.8436, 0.003, 0.0137], ["N", 0.6694, 0.1666, 0.0154], ["N", 0.8407, 0.5046, 0.0129], ["N", 0.0058, 0.8333, 0.0138], ["N", 0.0051, 0.3363, 0.0143], ["Ga", 0.1665, 0.6675, 0.055], ["Ga", 0.3334, 0.9987, 0.0563], ["Ga", 0.1672, 0.1667, 0.0574], ["Ga", 0.334, 0.4996, 0.0558], ["Ga", 0.5008, 0.8324, 0.0551], ["Ga", 0.501, 0.3341, 0.057], ["Ga", 0.6684, 0.6694, 0.0553], ["Ga", 0.8342, 0.9988, 0.0559], ["Ga", 0.6661, 0.1661, 0.057], ["Ga", 0.8353, 0.502, 0.0555], ["Ga", 0.0009, 0.8327, 0.0555], ["Ga", 0.0009, 0.3347, 0.0565], ["N", 0.0, 0.5, 0.0697], ["N", 0.1667, 0.8333, 0.0697], ["N", 0.0, 0.0, 0.0697], ["N", 0.1667, 0.3333, 0.0697], ["N", 0.3333, 0.6667, 0.0697], ["N", 0.3333, 0.1667, 0.0697], ["N", 0.5, 0.5, 0.0697], ["N", 0.6667, 0.8333, 0.0697], ["N", 0.5, 0.0, 0.0697], ["N", 0.6667, 0.3333, 0.0697], ["N", 0.8333, 0.6667, 0.0697], ["N", 0.8333, 0.1667, 0.0697], ["Ga", 0.0, 0.5, 0.1119], ["Ga", 0.1667, 0.8333, 0.1119], ["Ga", 0.0, 0.0, 0.1119], ["Ga", 0.1667, 0.3333, 0.1119], ["Ga", 0.3333, 0.6667, 0.1119], ["Ga", 0.3333, 0.1667, 0.1119], ["Ga", 0.5, 0.5, 0.1119], ["Ga", 0.6667, 0.8333, 0.1119], ["Ga", 0.5, 0.0, 0.1119], ["Ga", 0.6667, 0.3333, 0.1119], ["Ga", 0.8333, 0.6667, 0.1119], ["Ga", 0.8333, 0.1667, 0.1119], ["N", 0.1667, 0.6667, 0.1257], ["N", 0.3333, 1.0, 0.1257], ["N", 0.1667, 0.1667, 0.1257], ["N", 0.3333, 0.5, 0.1257], ["N", 0.5, 0.8333, 0.1257], ["N", 0.5, 0.3333, 0.1257], ["N", 0.6667, 0.6667, 0.1257], ["N", 0.8333, 1.0, 0.1257], ["N", 0.6667, 0.1667, 0.1257], ["N", 0.8333, 0.5, 0.1257], ["N", 0.0, 0.8333, 0.1257], ["N", 1.0, 0.3333, 0.1257], ["Ga", 0.1667, 0.6667, 0.1678], ["Ga", 0.3333, 1.0, 0.1678], ["Ga", 0.1667, 0.1667, 0.1678], ["Ga", 0.3333, 0.5, 0.1678], ["Ga", 0.5, 0.8333, 0.1678], ["Ga", 0.5, 0.3333, 0.1678], ["Ga", 0.6667, 0.6667, 0.1678], ["Ga", 0.8333, 1.0, 0.1678], ["Ga", 0.6667, 0.1667, 0.1678], ["Ga", 0.8333, 0.5, 0.1678], ["Ga", 0.0, 0.8333, 0.1678], ["Ga", 1.0, 0.3333, 0.1678], ["N", 0.0, 0.5, 0.1816], ["N", 0.1667, 0.8333, 0.1816], ["N", 0.0, 0.0, 0.1816], ["N", 0.1667, 0.3333, 0.1816], ["N", 0.3333, 0.6667, 0.1816], ["N", 0.3333, 0.1667, 0.1816], ["N", 0.5, 0.5, 0.1816], ["N", 0.6667, 0.8333, 0.1816], ["N", 0.5, 0.0, 0.1816], ["N", 0.6667, 0.3333, 0.1816], ["N", 0.8333, 0.6667, 0.1816], ["N", 0.8333, 0.1667, 0.1816], ["Ga", 0.0, 0.5, 0.2238], ["Ga", 0.1667, 0.8333, 0.2238], ["Ga", 0.0, 0.0, 0.2238], ["Ga", 0.1667, 0.3333, 0.2238], ["Ga", 0.3333, 0.6667, 0.2238], ["Ga", 0.3333, 0.1667, 0.2238], ["Ga", 0.5, 0.5, 0.2238], ["Ga", 0.6667, 0.8333, 0.2238], ["Ga", 0.5, 0.0, 0.2238], ["Ga", 0.6667, 0.3333, 0.2238], ["Ga", 0.8333, 0.6667, 0.2238], ["Ga", 0.8333, 0.1667, 0.2238], ["N", 0.1667, 0.6667, 0.2376], ["N", 0.3333, 1.0, 0.2376], ["N", 0.1667, 0.1667, 0.2376], ["N", 0.3333, 0.5, 0.2376], ["N", 0.5, 0.8333, 0.2376], ["N", 0.5, 0.3333, 0.2376], ["N", 0.6667, 0.6667, 0.2376], ["N", 0.8333, 1.0, 0.2376], ["N", 0.6667, 0.1667, 0.2376], ["N", 0.8333, 0.5, 0.2376], ["N", 0.0, 0.8333, 0.2376], ["N", 1.0, 0.3333, 0.2376], ["H", 0.3333, 1.0, 0.2595], ["H", 0.1667, 0.1667, 0.2595], ["H", 0.3333, 0.5, 0.2595], ["H", 0.5, 0.8333, 0.2595], ["H", 0.6667, 0.6667, 0.2595], ["H", 0.6667, 0.1667, 0.2595], ["H", 0.8333, 0.5, 0.2595], ["H", 0.0, 0.8333, 0.2595], ["H", 1.0, 0.3333, 0.2595], ["B", 0.5419, 0.4903, 0.7971], ["Al", 0.8057, 0.2399, 0.8267], ["O", 0.3092, 0.7934, 0.685], ["O", 0.3435, 0.6888, 0.7459], ["N", 0.8144, 0.6761, 0.9589], ["N", 0.6878, 0.5628, 0.9165], ["N", 0.5689, 0.7779, 0.6987], ["Al", 0.2368, 0.039, 0.9436], ["B", 0.3962, 0.7939, 0.7644], ["B", 0.474, 0.0077, 0.6756], ["O", 0.4356, 0.1057, 0.6765], ["O", 0.5574, 0.1143, 0.7645], ["B", 0.5699, 0.8967, 0.7012], ["O", 0.1301, 0.291, 0.961], ["O", 0.5342, 0.8439, 0.7764], ["Al", 0.148, 0.644, 0.6924], ["Al", 0.2943, 0.3042, 0.9029], ["N", 0.1222, 0.388, 0.7387], ["O", 0.9183, 0.8717, 0.9075], ["B", 0.3607, 0.784, 0.6591], ["Al", 0.8252, 0.358, 0.661], ["Al", 0.4532, 0.3741, 0.7116], ["O", 0.471, 0.1696, 0.8695], ["O", 0.6001, 0.6698, 0.7424], ["O", 0.5198, 0.0008, 0.9612], ["Al", 0.0111, 0.5811, 0.8165], ["Al", 0.8154, 0.3115, 0.9457], ["O", 0.3074, 0.0466, 0.7342], ["N", 0.8189, 0.6394, 0.6462], ["O", 0.9471, 0.2909, 0.8837], ["O", 0.4633, 0.9276, 0.6498], ["Al", 0.5569, 0.0038, 0.7936], ["Al", 0.9314, 0.8935, 0.7418], ["Al", 0.9575, 0.8608, 0.8035], ["N", 0.291, 0.6111, 0.9585], ["O", 0.9692, 0.5132, 0.6449], ["O", 0.019, 0.0525, 0.7216], ["O", 0.1307, 0.9467, 0.7937], ["B", 0.3171, 0.122, 0.6702], ["N", 0.8179, 0.2456, 0.6906], ["Al", 0.8275, 0.5538, 0.7787], ["N", 0.0386, 0.7264, 0.6794], ["B", 0.075, 0.2661, 0.8124], ["N", 0.3174, 0.6556, 0.6446], ["N", 0.8694, 0.0542, 0.6809], ["Al", 0.5212, 0.3214, 0.9487], ["B", 0.9086, 0.0755, 0.7108], ["O", 0.4825, 0.4166, 0.8255], ["O", 0.6693, 0.3427, 0.6447], ["N", 0.4431, 0.9237, 0.829], ["O", 0.8211, 0.5785, 0.7418], ["O", 0.5525, 0.4895, 0.962], ["N", 0.5431, 0.0048, 0.7023], ["B", 0.376, 0.7143, 0.9417], ["Al", 0.65, 0.7614, 0.7751], ["O", 0.0618, 0.8454, 0.7422], ["O", 0.065, 0.6117, 0.7258], ["B", 0.9483, 0.0377, 0.8477], ["B", 0.9176, 0.6137, 0.662], ["O", 0.5534, 0.293, 0.7273], ["N", 0.6918, 0.915, 0.957], ["N", 0.1971, 0.5094, 0.689], ["Al", 0.9665, 0.7005, 0.7178], ["B", 0.4281, 0.1755, 0.8978], ["O", 0.744, 0.0932, 0.7993], ["O", 0.4745, 0.8191, 0.9287], ["N", 0.2023, 0.3848, 0.6445], ["O", 0.6139, 0.6341, 0.8001], ["B", 0.9714, 0.1985, 0.8683], ["O", 0.2347, 0.4345, 0.9103], ["O", 0.4301, 0.432, 0.7758], ["B", 0.8158, 0.0484, 0.9496], ["O", 0.084, 0.0451, 0.9644], ["O", 0.8241, 0.339, 0.7367], ["B", 0.8045, 0.2375, 0.887], ["Al", 0.194, 0.0885, 0.7134], ["Al", 0.49, 0.1075, 0.7284], ["O", 0.3451, 0.0606, 0.9122], ["B", 0.8365, 0.1571, 0.6715], ["O", 0.9151, 0.678, 0.8066], ["N", 0.0311, 0.2318, 0.7829], ["N", 0.6132, 0.2209, 0.8214], ["O", 0.288, 0.2795, 0.8669], ["Al", 0.557, 0.3283, 0.8449], ["O", 0.1821, 0.1633, 0.9242], ["O", 0.6772, 0.3266, 0.9617], ["O", 0.8411, 0.4971, 0.6865], ["O", 0.9175, 0.4185, 0.8319], ["O", 0.6545, 0.4469, 0.8707], ["B", 0.241, 0.5156, 0.6585], ["O", 0.2036, 0.3748, 0.8176], ["Al", 0.1473, 0.4434, 0.9443], ["B", 0.3124, 0.8154, 0.8274], ["N", 0.3137, 0.2355, 0.6902], ["O", 0.7312, 0.8834, 0.6441], ["O", 0.3336, 0.8671, 0.7729], ["B", 0.2125, 0.4434, 0.7138], ["O", 0.9257, 0.9237, 0.8346], ["O", 0.1974, 0.8799, 0.9593], ["O", 0.228, 0.2457, 0.7548], ["Al", 0.3311, 0.4115, 0.8427], ["O", 0.1887, 0.7109, 0.8263], ["Al", 0.4462, 0.6468, 0.7254], ["O", 0.9845, 0.9981, 0.6426], ["B", 0.1297, 0.2945, 0.759], ["N", 0.8412, 0.8974, 0.7744], ["Al", 0.7249, 0.4368, 0.7173], ["O", 0.3112, 0.1706, 0.6417], ["O", 0.752, 0.26, 0.9109], ["O", 0.9905, 0.4451, 0.9562], ["O", 0.3371, 0.5466, 0.8649], ["O", 0.8309, 0.2001, 0.6431], ["N", 0.975, 0.1841, 0.8366], ["N", 0.8462, 0.1208, 0.7328], ["O", 0.8557, 0.7868, 0.7115], ["O", 0.3813, 0.1994, 0.7829], ["N", 0.0054, 0.663, 0.9063], ["Al", 0.8613, 0.0844, 0.7728], ["B", 0.9299, 0.9967, 0.9059], ["B", 0.8251, 0.2303, 0.7205], ["Al", 0.3195, 0.3273, 0.6557], ["O", 0.8222, 0.1701, 0.963], ["B", 0.1306, 0.8605, 0.6658], ["B", 0.2622, 0.5342, 0.888], ["O", 0.354, 0.4653, 0.7171], ["B", 0.6116, 0.4502, 0.8978], ["O", 0.7206, 0.1551, 0.8637], ["B", 0.0768, 0.1453, 0.9453], ["B", 0.6833, 0.5816, 0.9469], ["Al", 0.5418, 0.0847, 0.8499], ["B", 0.345, 0.2912, 0.7728], ["Al", 0.8799, 0.7078, 0.92], ["B", 0.5692, 0.923, 0.9501], ["O", 0.4908, 0.4608, 0.6428], ["O", 0.972, 0.5179, 0.7799], ["B", 0.1051, 0.6438, 0.8995], ["O", 0.1846, 0.9888, 0.681], ["O", 0.3728, 0.1848, 0.9646], ["N", 0.4771, 0.3199, 0.91], ["B", 0.8622, 0.9679, 0.6548], ["N", 0.6167, 0.5104, 0.6967], ["O", 0.1844, 0.8711, 0.6399], ["O", 0.6504, 0.4369, 0.7871], ["Al", 0.0061, 0.4612, 0.7471], ["Al", 0.2181, 0.934, 0.7647], ["N", 0.951, 0.0679, 0.8781], ["Al", 0.5581, 0.2502, 0.7859], ["O", 0.2123, 0.6245, 0.8942], ["Al", 0.6784, 0.6928, 0.7063], ["Al", 0.6532, 0.4925, 0.6583], ["N", 0.9314, 0.081, 0.9317]]}, "structure_after_r2scan": {"lattice_angstrom": [[9.567, 5.524, 0.0], [-9.567, 5.524, 0.0], [0.0, 0.0, 46.424]], "sites_fractional": [["Ga", 0.0, 0.5019, 0.6063], ["Ga", 0.1608, 0.8303, 0.602], ["Ga", 0.9983, 0.999, 0.604], ["Ga", 0.1654, 0.3377, 0.6044], ["Ga", 0.3323, 0.6608, 0.6045], ["Ga", 0.3284, 0.1611, 0.6019], ["Ga", 0.4944, 0.4961, 0.6026], ["Ga", 0.6741, 0.8367, 0.606], ["Ga", 0.4946, 0.9909, 0.6041], ["Ga", 0.6629, 0.3319, 0.6036], ["Ga", 0.83, 0.6657, 0.6062], ["Ga", 0.8327, 0.1665, 0.6034], ["N", 0.1653, 0.665, 0.5905], ["N", 0.3337, 0.9968, 0.5902], ["N", 0.1635, 0.1671, 0.5902], ["N", 0.3336, 0.5001, 0.5886], ["N", 0.5023, 0.8307, 0.5919], ["N", 0.4967, 0.3289, 0.5896], ["N", 0.6635, 0.6656, 0.5913], ["N", 0.8337, 0.003, 0.5896], ["N", 0.6599, 0.1612, 0.5916], ["N", 0.8323, 0.4987, 0.5908], ["N", 0.9941, 0.8307, 0.59], ["N", 0.9974, 0.3352, 0.5907], ["Ga", 0.1658, 0.6654, 0.5487], ["Ga", 0.3339, 0.9998, 0.5479], ["Ga", 0.1653, 0.1671, 0.5485], ["Ga", 0.3334, 0.5, 0.5477], ["Ga", 0.5007, 0.8324, 0.5491], ["Ga", 0.5001, 0.3332, 0.548], ["Ga", 0.6668, 0.667, 0.5491], ["Ga", 0.8334, 0.0004, 0.5483], ["Ga", 0.6657, 0.166, 0.5487], ["Ga", 0.8343, 0.5007, 0.549], ["Ga", 0.9981, 0.8326, 0.5484], ["Ga", 0.0002, 0.3344, 0.5488], ["N", 0.0, 0.5, 0.5346], ["N", 0.1667, 0.8333, 0.5346], ["N", 0.0, 0.0, 0.5346], ["N", 0.1667, 0.3333, 0.5346], ["N", 0.3333, 0.6667, 0.5346], ["N", 0.3333, 0.1667, 0.5346], ["N", 0.5, 0.5, 0.5346], ["N", 0.6667, 0.8333, 0.5346], ["N", 0.5, 0.0, 0.5346], ["N", 0.6667, 0.3333, 0.5346], ["N", 0.8333, 0.6667, 0.5346], ["N", 0.8333, 0.1667, 0.5346], ["Ga", 0.0, 0.5, 0.4925], ["Ga", 0.1667, 0.8333, 0.4925], ["Ga", 0.0, 0.0, 0.4925], ["Ga", 0.1667, 0.3333, 0.4925], ["Ga", 0.3333, 0.6667, 0.4925], ["Ga", 0.3333, 0.1667, 0.4925], ["Ga", 0.5, 0.5, 0.4925], ["Ga", 0.6667, 0.8333, 0.4925], ["Ga", 0.5, 0.0, 0.4925], ["Ga", 0.6667, 0.3333, 0.4925], ["Ga", 0.8333, 0.6667, 0.4925], ["Ga", 0.8333, 0.1667, 0.4925], ["N", 0.1667, 0.6667, 0.4787], ["N", 0.3333, 1.0, 0.4787], ["N", 0.1667, 0.1667, 0.4787], ["N", 0.3333, 0.5, 0.4787], ["N", 0.5, 0.8333, 0.4787], ["N", 0.5, 0.3333, 0.4787], ["N", 0.6667, 0.6667, 0.4787], ["N", 0.8333, 1.0, 0.4787], ["N", 0.6667, 0.1667, 0.4787], ["N", 0.8333, 0.5, 0.4787], ["N", 0.0, 0.8333, 0.4787], ["N", 1.0, 0.3333, 0.4787], ["Ga", 0.1667, 0.6667, 0.4365], ["Ga", 0.3333, 1.0, 0.4365], ["Ga", 0.1667, 0.1667, 0.4365], ["Ga", 0.3333, 0.5, 0.4365], ["Ga", 0.5, 0.8333, 0.4365], ["Ga", 0.5, 0.3333, 0.4365], ["Ga", 0.6667, 0.6667, 0.4365], ["Ga", 0.8333, 1.0, 0.4365], ["Ga", 0.6667, 0.1667, 0.4365], ["Ga", 0.8333, 0.5, 0.4365], ["Ga", 0.0, 0.8333, 0.4365], ["Ga", 1.0, 0.3333, 0.4365], ["N", 0.0, 0.5, 0.4228], ["N", 0.1667, 0.8333, 0.4228], ["N", 0.0, 0.0, 0.4228], ["N", 0.1667, 0.3333, 0.4228], ["N", 0.3333, 0.6667, 0.4228], ["N", 0.3333, 0.1667, 0.4228], ["N", 0.5, 0.5, 0.4228], ["N", 0.6667, 0.8333, 0.4228], ["N", 0.5, 0.0, 0.4228], ["N", 0.6667, 0.3333, 0.4228], ["N", 0.8333, 0.6667, 0.4228], ["N", 0.8333, 0.1667, 0.4228], ["Ga", 0.0, 0.5, 0.3806], ["Ga", 0.1667, 0.8333, 0.3806], ["Ga", 0.0, 0.0, 0.3806], ["Ga", 0.1667, 0.3333, 0.3806], ["Ga", 0.3333, 0.6667, 0.3806], ["Ga", 0.3333, 0.1667, 0.3806], ["Ga", 0.5, 0.5, 0.3806], ["Ga", 0.6667, 0.8333, 0.3806], ["Ga", 0.5, 0.0, 0.3806], ["Ga", 0.6667, 0.3333, 0.3806], ["Ga", 0.8333, 0.6667, 0.3806], ["Ga", 0.8333, 0.1667, 0.3806], ["N", 0.1667, 0.6667, 0.3668], ["N", 0.3333, 1.0, 0.3668], ["N", 0.1667, 0.1667, 0.3668], ["N", 0.3333, 0.5, 0.3668], ["N", 0.5, 0.8333, 0.3668], ["N", 0.5, 0.3333, 0.3668], ["N", 0.6667, 0.6667, 0.3668], ["N", 0.8333, 1.0, 0.3668], ["N", 0.6667, 0.1667, 0.3668], ["N", 0.8333, 0.5, 0.3668], ["N", 0.0, 0.8333, 0.3668], ["N", 1.0, 0.3333, 0.3668], ["H", 0.3333, 1.0, 0.3448], ["H", 0.1667, 0.1667, 0.3448], ["H", 0.3333, 0.5, 0.3448], ["H", 0.5, 0.8333, 0.3448], ["H", 0.6667, 0.6667, 0.3448], ["H", 0.6667, 0.1667, 0.3448], ["H", 0.8333, 0.5, 0.3448], ["H", 0.0, 0.8333, 0.3448], ["H", 1.0, 0.3333, 0.3448], ["Ga", 0.9997, 0.4986, 0.9985], ["Ga", 0.1702, 0.8393, 0.997], ["Ga", 0.0091, 0.0006, 0.0012], ["Ga", 0.164, 0.3235, 0.0014], ["Ga", 0.3285, 0.6601, 0.9995], ["Ga", 0.3382, 0.168, 0.0038], ["Ga", 0.508, 0.5046, 0.0018], ["Ga", 0.673, 0.8427, 0.9963], ["Ga", 0.5003, 0.0009, 0.001], ["Ga", 0.67, 0.3345, 0.0028], ["Ga", 0.8357, 0.6744, 0.9973], ["Ga", 0.8335, 0.1673, 0.0032], ["N", 0.1645, 0.6667, 0.012], ["N", 0.3361, 0.9998, 0.015], ["N", 0.172, 0.1677, 0.0163], ["N", 0.3332, 0.495, 0.0129], ["N", 0.4983, 0.8287, 0.0125], ["N", 0.5059, 0.3376, 0.0155], ["N", 0.6687, 0.6759, 0.0135], ["N", 0.8402, 0.0024, 0.0135], ["N", 0.667, 0.1666, 0.0154], ["N", 0.8377, 0.5041, 0.0128], ["N", 0.0027, 0.8325, 0.0138], ["N", 0.0024, 0.3356, 0.0142], ["Ga", 0.1659, 0.6674, 0.0549], ["Ga", 0.3331, 0.9987, 0.0563], ["Ga", 0.1669, 0.1667, 0.0572], ["Ga", 0.3335, 0.4994, 0.0557], ["Ga", 0.5003, 0.8322, 0.055], ["Ga", 0.5008, 0.334, 0.057], ["Ga", 0.6679, 0.6692, 0.0553], ["Ga", 0.8338, 0.9989, 0.0557], ["Ga", 0.6658, 0.1662, 0.0569], ["Ga", 0.835, 0.502, 0.0553], ["Ga", 0.0005, 0.8326, 0.0553], ["Ga", 0.0006, 0.3346, 0.0563], ["N", 0.0, 0.5, 0.0697], ["N", 0.1667, 0.8333, 0.0697], ["N", 0.0, 0.0, 0.0697], ["N", 0.1667, 0.3333, 0.0697], ["N", 0.3333, 0.6667, 0.0697], ["N", 0.3333, 0.1667, 0.0697], ["N", 0.5, 0.5, 0.0697], ["N", 0.6667, 0.8333, 0.0697], ["N", 0.5, 0.0, 0.0697], ["N", 0.6667, 0.3333, 0.0697], ["N", 0.8333, 0.6667, 0.0697], ["N", 0.8333, 0.1667, 0.0697], ["Ga", 0.0, 0.5, 0.1119], ["Ga", 0.1667, 0.8333, 0.1119], ["Ga", 0.0, 0.0, 0.1119], ["Ga", 0.1667, 0.3333, 0.1119], ["Ga", 0.3333, 0.6667, 0.1119], ["Ga", 0.3333, 0.1667, 0.1119], ["Ga", 0.5, 0.5, 0.1119], ["Ga", 0.6667, 0.8333, 0.1119], ["Ga", 0.5, 0.0, 0.1119], ["Ga", 0.6667, 0.3333, 0.1119], ["Ga", 0.8333, 0.6667, 0.1119], ["Ga", 0.8333, 0.1667, 0.1119], ["N", 0.1667, 0.6667, 0.1257], ["N", 0.3333, 1.0, 0.1257], ["N", 0.1667, 0.1667, 0.1257], ["N", 0.3333, 0.5, 0.1257], ["N", 0.5, 0.8333, 0.1257], ["N", 0.5, 0.3333, 0.1257], ["N", 0.6667, 0.6667, 0.1257], ["N", 0.8333, 1.0, 0.1257], ["N", 0.6667, 0.1667, 0.1257], ["N", 0.8333, 0.5, 0.1257], ["N", 0.0, 0.8333, 0.1257], ["N", 1.0, 0.3333, 0.1257], ["Ga", 0.1667, 0.6667, 0.1678], ["Ga", 0.3333, 1.0, 0.1678], ["Ga", 0.1667, 0.1667, 0.1678], ["Ga", 0.3333, 0.5, 0.1678], ["Ga", 0.5, 0.8333, 0.1678], ["Ga", 0.5, 0.3333, 0.1678], ["Ga", 0.6667, 0.6667, 0.1678], ["Ga", 0.8333, 1.0, 0.1678], ["Ga", 0.6667, 0.1667, 0.1678], ["Ga", 0.8333, 0.5, 0.1678], ["Ga", 0.0, 0.8333, 0.1678], ["Ga", 1.0, 0.3333, 0.1678], ["N", 0.0, 0.5, 0.1816], ["N", 0.1667, 0.8333, 0.1816], ["N", 0.0, 0.0, 0.1816], ["N", 0.1667, 0.3333, 0.1816], ["N", 0.3333, 0.6667, 0.1816], ["N", 0.3333, 0.1667, 0.1816], ["N", 0.5, 0.5, 0.1816], ["N", 0.6667, 0.8333, 0.1816], ["N", 0.5, 0.0, 0.1816], ["N", 0.6667, 0.3333, 0.1816], ["N", 0.8333, 0.6667, 0.1816], ["N", 0.8333, 0.1667, 0.1816], ["Ga", 0.0, 0.5, 0.2238], ["Ga", 0.1667, 0.8333, 0.2238], ["Ga", 0.0, 0.0, 0.2238], ["Ga", 0.1667, 0.3333, 0.2238], ["Ga", 0.3333, 0.6667, 0.2238], ["Ga", 0.3333, 0.1667, 0.2238], ["Ga", 0.5, 0.5, 0.2238], ["Ga", 0.6667, 0.8333, 0.2238], ["Ga", 0.5, 0.0, 0.2238], ["Ga", 0.6667, 0.3333, 0.2238], ["Ga", 0.8333, 0.6667, 0.2238], ["Ga", 0.8333, 0.1667, 0.2238], ["N", 0.1667, 0.6667, 0.2376], ["N", 0.3333, 1.0, 0.2376], ["N", 0.1667, 0.1667, 0.2376], ["N", 0.3333, 0.5, 0.2376], ["N", 0.5, 0.8333, 0.2376], ["N", 0.5, 0.3333, 0.2376], ["N", 0.6667, 0.6667, 0.2376], ["N", 0.8333, 1.0, 0.2376], ["N", 0.6667, 0.1667, 0.2376], ["N", 0.8333, 0.5, 0.2376], ["N", 0.0, 0.8333, 0.2376], ["N", 1.0, 0.3333, 0.2376], ["H", 0.3333, 1.0, 0.2595], ["H", 0.1667, 0.1667, 0.2595], ["H", 0.3333, 0.5, 0.2595], ["H", 0.5, 0.8333, 0.2595], ["H", 0.6667, 0.6667, 0.2595], ["H", 0.6667, 0.1667, 0.2595], ["H", 0.8333, 0.5, 0.2595], ["H", 0.0, 0.8333, 0.2595], ["H", 1.0, 0.3333, 0.2595], ["B", 0.5305, 0.4901, 0.7977], ["Al", 0.7967, 0.2386, 0.8267], ["O", 0.2717, 0.7707, 0.683], ["O", 0.3235, 0.6782, 0.7486], ["N", 0.8057, 0.6783, 0.9587], ["N", 0.6781, 0.5624, 0.9167], ["N", 0.5455, 0.7674, 0.6999], ["Al", 0.2292, 0.0385, 0.9436], ["B", 0.3798, 0.7896, 0.7655], ["B", 0.459, 0.0005, 0.6757], ["O", 0.4279, 0.1034, 0.6744], ["O", 0.5448, 0.1127, 0.7654], ["B", 0.5443, 0.8847, 0.7029], ["O", 0.1225, 0.2892, 0.961], ["O", 0.5198, 0.8417, 0.7768], ["Al", 0.1061, 0.6139, 0.6852], ["Al", 0.2833, 0.3014, 0.9026], ["N", 0.108, 0.3841, 0.7385], ["O", 0.9041, 0.8695, 0.9065], ["B", 0.3427, 0.7712, 0.6595], ["Al", 0.824, 0.3627, 0.6607], ["Al", 0.4399, 0.3699, 0.712], ["O", 0.4613, 0.1694, 0.8698], ["O", 0.5836, 0.6649, 0.7437], ["O", 0.5086, 0.996, 0.9615], ["Al", 0.0012, 0.5821, 0.8156], ["Al", 0.8072, 0.3109, 0.9454], ["O", 0.2933, 0.0451, 0.7347], ["N", 0.7986, 0.6369, 0.6456], ["O", 0.9367, 0.293, 0.8842], ["O", 0.4478, 0.9157, 0.6511], ["Al", 0.5449, 0.0017, 0.7941], ["Al", 0.9173, 0.892, 0.7417], ["Al", 0.9441, 0.861, 0.8038], ["N", 0.2834, 0.6078, 0.9586], ["O", 0.9877, 0.4995, 0.6469], ["O", 0.0071, 0.0513, 0.7213], ["O", 0.1172, 0.947, 0.7942], ["B", 0.3081, 0.118, 0.6699], ["N", 0.8023, 0.2435, 0.6901], ["Al", 0.816, 0.5538, 0.7786], ["N", 0.0158, 0.7318, 0.6795], ["B", 0.062, 0.2667, 0.8124], ["N", 0.3117, 0.6463, 0.6445], ["N", 0.8577, 0.0539, 0.6807], ["Al", 0.5139, 0.3215, 0.9485], ["B", 0.8966, 0.0756, 0.7106], ["O", 0.4726, 0.4155, 0.826], ["O", 0.6671, 0.3446, 0.6441], ["N", 0.4338, 0.9229, 0.8293], ["O", 0.8091, 0.5771, 0.7416], ["O", 0.5443, 0.4883, 0.9623], ["N", 0.516, 0.9919, 0.7036], ["B", 0.3643, 0.7111, 0.9412], ["Al", 0.6369, 0.7605, 0.7759], ["O", 0.0486, 0.8437, 0.7427], ["O", 0.0444, 0.5985, 0.7217], ["B", 0.9355, 0.0405, 0.8475], ["B", 0.8852, 0.6333, 0.6667], ["O", 0.5406, 0.2883, 0.7269], ["N", 0.6827, 0.9138, 0.957], ["N", 0.1805, 0.495, 0.6879], ["Al", 0.9579, 0.6995, 0.7188], ["B", 0.4194, 0.1747, 0.8979], ["O", 0.7318, 0.0917, 0.7994], ["O", 0.464, 0.8168, 0.9287], ["N", 0.1923, 0.3754, 0.6438], ["O", 0.603, 0.634, 0.8009], ["B", 0.961, 0.2013, 0.8684], ["O", 0.2227, 0.4307, 0.9101], ["O", 0.4177, 0.4327, 0.7768], ["B", 0.8069, 0.0464, 0.9493], ["O", 0.0754, 0.0429, 0.9642], ["O", 0.8099, 0.3379, 0.7362], ["B", 0.7937, 0.2379, 0.8871], ["Al", 0.1817, 0.0856, 0.7132], ["Al", 0.4754, 0.1028, 0.7297], ["O", 0.3369, 0.0595, 0.9124], ["B", 0.8222, 0.155, 0.6711], ["O", 0.9038, 0.678, 0.8063], ["N", 0.0176, 0.2322, 0.783], ["N", 0.6023, 0.2204, 0.8219], ["O", 0.2775, 0.278, 0.8668], ["Al", 0.5481, 0.3282, 0.8452], ["O", 0.1733, 0.1609, 0.9242], ["O", 0.6693, 0.3257, 0.9618], ["O", 0.8244, 0.5017, 0.6853], ["O", 0.9061, 0.4185, 0.8305], ["O", 0.6452, 0.4465, 0.8711], ["B", 0.2303, 0.5053, 0.658], ["O", 0.1924, 0.3724, 0.8176], ["Al", 0.1387, 0.4409, 0.9442], ["B", 0.3022, 0.8156, 0.8278], ["N", 0.3051, 0.2315, 0.69], ["O", 0.7221, 0.8823, 0.6441], ["O", 0.319, 0.8659, 0.7731], ["B", 0.1973, 0.4363, 0.7133], ["O", 0.9085, 0.9261, 0.8341], ["O", 0.1908, 0.8797, 0.9595], ["O", 0.2156, 0.2454, 0.7557], ["Al", 0.3195, 0.4093, 0.8426], ["O", 0.1785, 0.7105, 0.826], ["Al", 0.4258, 0.6378, 0.7276], ["O", 0.9748, 0.9932, 0.6431], ["B", 0.1172, 0.2943, 0.7593], ["N", 0.8284, 0.897, 0.7743], ["Al", 0.7124, 0.4332, 0.7177], ["O", 0.2986, 0.1649, 0.6412], ["O", 0.7403, 0.2592, 0.9111], ["O", 0.9825, 0.4428, 0.9563], ["O", 0.3236, 0.5446, 0.8647], ["O", 0.8193, 0.1972, 0.6426], ["N", 0.9599, 0.1869, 0.8366], ["N", 0.8321, 0.119, 0.7325], ["O", 0.8375, 0.7835, 0.7121], ["O", 0.3702, 0.1999, 0.7833], ["N", 0.9922, 0.6594, 0.9062], ["Al", 0.8487, 0.0843, 0.7727], ["B", 0.92, 0.9962, 0.9054], ["B", 0.8099, 0.2278, 0.7201], ["Al", 0.3091, 0.3209, 0.6556], ["O", 0.8132, 0.1685, 0.9628], ["B", 0.1169, 0.8607, 0.6657], ["B", 0.2502, 0.5316, 0.8879], ["O", 0.3405, 0.4597, 0.7175], ["B", 0.6017, 0.4497, 0.8979], ["O", 0.7108, 0.1549, 0.8639], ["B", 0.0677, 0.1427, 0.945], ["B", 0.6744, 0.5819, 0.947], ["Al", 0.532, 0.0839, 0.8503], ["B", 0.3328, 0.2915, 0.7735], ["Al", 0.8688, 0.7076, 0.9195], ["B", 0.5587, 0.9195, 0.9503], ["O", 0.4796, 0.4524, 0.6423], ["O", 0.9655, 0.524, 0.7786], ["B", 0.0932, 0.6412, 0.9002], ["O", 0.177, 0.9876, 0.681], ["O", 0.3662, 0.1846, 0.9646], ["N", 0.4674, 0.3191, 0.91], ["B", 0.8528, 0.9669, 0.6552], ["N", 0.6026, 0.5065, 0.697], ["O", 0.169, 0.8663, 0.6398], ["O", 0.6389, 0.4363, 0.7869], ["Al", 0.9949, 0.4604, 0.746], ["Al", 0.2048, 0.9344, 0.7654], ["N", 0.9435, 0.0714, 0.878], ["Al", 0.5463, 0.2495, 0.7866], ["O", 0.2022, 0.6232, 0.8952], ["Al", 0.6593, 0.6868, 0.7079], ["Al", 0.6379, 0.4837, 0.6587], ["N", 0.9226, 0.0792, 0.9316]]}, "definitions": "The barrier for holes is the channel's valence edge less the insulator's, and that for electrons is the insulator's conduction edge less the channel's. By our own rule, the glass's valence edge passes over one filled level for every 20 anions, which in oxides usually puts it 0.2 to 0.7 eV under the highest, and with nitrogen can put it further. Its conduction edge passes over up to as many empty levels that are spread over fewer than ten atoms.", "run_times": ["r²SCAN and HSE06 on the channel's crystal (4 atoms): 11 s on 16 vCPUs (Intel Xeon).", "melt, quench and vibrations of the glass with PET-MAD, 6 runs (134 atoms): 3,518 to 6,356 s each on 4 vCPUs (AMD EPYC).", "r²SCAN relaxation of the glass in the DFT code, 6 runs (134 atoms): 129 to 418 s each on 16 vCPUs (AMD EPYC, Intel Xeon).", "levels of the glass in the DFT code, once with HSE06 and twice with dielectric-dependent PBE0, 6 runs (134 atoms): 173 to 423 s each on 16 vCPUs (AMD EPYC, Intel Xeon).", "melt and quench of the insulator on the channel with PET-MAD, 10 runs (319 atoms): 717 to 1,908 s each on 16 vCPUs (AMD EPYC, Intel Xeon).", "r²SCAN relaxation of the stack in the DFT code, 10 runs (409 atoms): 470 to 1,843 s each on 16 vCPUs (AMD EPYC, Intel Xeon)."]}